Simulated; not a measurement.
{"formula": "CsNaHg2Br6", "space_group": "R-3", "property": "relaxed structure and formation energy", "method": {"name": "r²SCAN+rVV10", "program": "dft"}, "notes": ["A learned potential took the relaxation's first steps, and DFT finished it. No distortion of lower symmetry was looked for, except any that an order of spins or orbitals brings, so the crystal may be unstable against one.", "The values with spin–orbit coupling rest on a further run, with no atom moved. All the others leave it out.", "The hull is built from a list of measured and predicted phases of these elements, in the same method. Most of those were relaxed by a learned potential and then loosely by DFT, which in a few left the potential's cell as it was.", "The formation energy is relative to bcc Cs, bcc Na, solid Hg and solid Br₂.", "Our list of phases has no other structure of this formula, so none was compared.", "The gap of a halide in r²SCAN+rVV10 is typically 25 to 35% too narrow, by our tests.", "With spin–orbit coupling a gap in r²SCAN+rVV10 is usually too narrow, so it needn't be nearer the real one than the gap without."], "caution": "Some of these results are doubtful; see the notes after them.", "structure": {"cell": {"a": 7.084, "c": 26.077}, "sites": [["Cs", "3a", 0, 0, 0], ["Na", "3b", 0, 0, 0.5], ["Hg", "6c", 0, 0, 0.1668], ["Br", "18f", 0.0015, 0.3442, 0.4384]], "relaxed_in": "r²SCAN+rVV10", "before_relaxation": {"source": "a calculated one from the Alexandria database", "space_group": "R-3", "cell": {"a": 7.705, "c": 25.419}, "sites": [["Cs", "3a", 0, 0, 0], ["Na", "3b", 0, 0, 0.5], ["Hg", "6c", 0, 0, 0.2312], ["Br", "18f", 0.0124, 0.319, 0.4294]]}}, "values": {"formation_energy_eV_per_atom": -1.069, "energy_above_hull_meV_per_atom": 49, "cohesive_energy_eV_per_atom": 2.3, "band_gap_eV": 2.59, "gap_is_direct": false, "least_direct_gap_eV": 2.61, "density_g_per_cm3": 4.56, "volume_Å3_per_atom": 37.78, "magnetic_order": "none", "formation_energy_with_spin_orbit_eV_per_atom": -1.062, "band_gap_with_spin_orbit_eV": 2.48, "least_direct_gap_with_spin_orbit_eV": 2.49, "dimensions_of_bonding": 3, "is_polar": false, "nearest_neighbours_Å": {"Hg–Br": 2.82, "Na–Br": 2.92, "Cs–Br": 3.6}, "neighbours": {"Cs": "6 Br at 3.60 Å", "Na": "6 Br at 2.92 Å [NaBr₆ octahedron]", "Hg": "6 Br (3 at 2.82 and 3 at 2.84 Å) [HgBr₆ octahedron]", "Br": "2 Hg at 2.82 and 2.84 Å, 1 Na at 2.92 Å and 1 Cs at 3.60 Å"}, "lowest_mixture_of_other_formulas": [{"formula": "CsHg2Br5", "space_group": "P2_1/m", "share_of_atoms": 0.8, "formation_energy_eV_per_atom": -0.947, "structure_is_from": "the Materials Project"}, {"formula": "NaBr", "space_group": "Fm-3m", "share_of_atoms": 0.2, "formation_energy_eV_per_atom": -1.8, "structure_is_from": "the Materials Project"}], "energy_above_that_mixture_meV_per_atom": 49}, "notes_on_the_results": {"notes": ["The crystal's relaxation moved far from the starting structure.", "Through its 6 Br, Na shares edges with 6 Hg. Through its 6 Br, Hg shares edges with 3 Na and 3 Hg. That count leaves out Cs.", "No moments survive from a start with parallel spins.", "The band gap is indirect, from the zone-boundary point k = (0, 0, 1.5) to Γ. The least direct gap lies at Γ. Here k is in the reciprocal axes of the conventional cell."], "on_the_method": {"known_error": "On compounds with a large volume per atom in our tests, it missed measured formation enthalpies by 0.06 eV per atom and volumes by 1.7% on average. Its competing phases and elements may have used any of our builds. Put on one zero, their energies agreed within 0.13 meV per atom in nine of ten, but about one magnetic run in fifty ended in another state."}}, "run_times": {"relaxation_and_ground_state": ["The learned potential PET-MAD, first guess at the structure, which DFT may not use (10 atoms): 12 s on 4 vCPUs (AMD EPYC).", "r²SCAN+rVV10 single point, 2 runs (10 atoms, 25 k-points): 11 s and 15 s (spin-polarised) on 4 vCPUs (Intel Xeon).", "r²SCAN+rVV10 relaxation, 2 runs (10 atoms, 25 k-points): 13 s (2 steps) and 45 s (11 steps) on 4 vCPUs (Intel Xeon).", "r²SCAN+rVV10 relaxation (10 atoms, 128 k-points, 2 steps): 8 s on 16 vCPUs (Intel Xeon).", "r²SCAN+rVV10 single point with band energies (10 atoms, 25 k-points, bands at 50 k-points): 10 s on 16 vCPUs (Intel Xeon).", "r²SCAN+rVV10 single point with band energies (10 atoms, 25 k-points, bands at 6 k-points): 15 s on 4 vCPUs (Intel Xeon).", "r²SCAN+rVV10+SOC single point with band energies, 2 runs (10 atoms, 25 k-points): 4 s (bands at 9 k-points) and 13 s (with a search for the band edges over many further k-points) on 16 vCPUs.", "Together these used 17 vCPU-minutes."]}}